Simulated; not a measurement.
{"formula": "C11H11AgN2O3S", "space_group": "P-1", "property": "electric field gradients and quadrupole couplings", "method": {"name": "r²SCAN+rVV10", "program": "dft", "known_error": "In our tests on 74 crystals, 83 quadrupole couplings of various elements lay typically 10% from the measured ones, and within 25% four times in five, though small ones can be far off."}, "notes": ["The gradients are for atoms at rest. Vzz is the tensor's principal value of largest size. A coupling is the size of eQVzz/h, for the isotope's tabulated quadrupole moment Q (Stone, IAEA, INDC(NDS)-0833, 2021). A site's number counts its element's sites in the structure's order.", "Our tests had no ²H, and no ¹⁴N in a molecule. Where water or a CH₃, NH₃ or NH₄ group turns, a measured coupling is an average, and can be far smaller.", "The remaining notes are on the crystal's structure and ground state.", "r²SCAN+rVV10 puts Cu's and Ag's filled d levels too high, so such a compound's gap is typically 0.6 to 1.1 eV too narrow, and can close."], "caution": "Some of these results are doubtful; see the notes after them.", "structure": {"cell": {"a": 7.074, "b": 7.975, "c": 11.399, "alpha": 82.15, "beta": 75.5, "gamma": 64.84}, "sites": [["Ag", "2i", 0.0227, 0.1187, 0.3788], ["C", "2i", 0.0065, 0.5998, 0.828], ["C", "2i", 0.0292, 0.5128, 0.2388], ["C", "2i", 0.1131, 0.1713, 0.0097], ["C", "2i", 0.1561, 0.2909, 0.0807], ["C", "2i", 0.2306, 0.516, 0.2163], ["C", "2i", 0.2985, 0.9768, 0.7027], ["C", "2i", 0.3565, 0.2962, 0.0591], ["C", "2i", 0.3412, 0.2356, 0.4445], ["C", "2i", 0.3945, 0.407, 0.1268], ["C", "2i", 0.4658, 0.7564, 0.5582], ["C", "2i", 0.4911, 0.9856, 0.6995], ["O", "2i", 0.1319, 0.6861, 0.4155], ["O", "2i", 0.2102, 0.8461, 0.2237], ["O", "2i", 0.4997, 0.5897, 0.2979], ["N", "2i", 0.2857, 0.8653, 0.6302], ["N", "2i", 0.3298, 0.1182, 0.3761], ["H", "2i", 0.0355, 0.7517, 1.0221], ["H", "2i", 0.1003, 0.4025, 0.6921], ["H", "2i", 0.2434, 0.1178, 0.9313], ["H", "2i", 0.1659, 0.5965, 0.8109], ["H", "2i", 0.1505, 0.0622, 0.7614], ["H", "2i", 0.0997, 0.0525, 0.0657], ["H", "2i", 0.1936, 0.3218, 0.5028], ["H", "2i", 0.4845, 0.2148, -0.0125], ["H", "2i", 0.4553, 0.6663, 0.4994], ["H", "2i", 0.4495, 0.5893, 0.8908], ["H", "2i", 0.5036, 0.0794, 0.7547], ["S", "2i", 0.2733, 0.6701, 0.2949]], "relaxed_in": "r²SCAN+rVV10", "starting_structure": "a measured one from the Crystallography Open Database"}, "values": {"sites": {"Ag": {"Vzz_1e21_V_per_m2": -20.3, "asymmetry": 0.63}, "C1": {"Vzz_1e21_V_per_m2": 3.04, "asymmetry": 0.02}, "C2": {"Vzz_1e21_V_per_m2": 2.94, "asymmetry": 0.15}, "C3": {"Vzz_1e21_V_per_m2": 0.78, "asymmetry": 0.41}, "C4": {"Vzz_1e21_V_per_m2": 3.35, "asymmetry": 0.22}, "C5": {"Vzz_1e21_V_per_m2": -1.98, "asymmetry": 0.55}, "C6": {"Vzz_1e21_V_per_m2": 3.06, "asymmetry": 0.89}, "C7": {"Vzz_1e21_V_per_m2": 2.78, "asymmetry": 0.09}, "C8": {"Vzz_1e21_V_per_m2": 3.23, "asymmetry": 0.86}, "C9": {"Vzz_1e21_V_per_m2": 3.0, "asymmetry": 0.11}, "C10": {"Vzz_1e21_V_per_m2": 3.36, "asymmetry": 0.84}, "C11": {"Vzz_1e21_V_per_m2": 3.12, "asymmetry": 0.89}, "O1": {"Vzz_1e21_V_per_m2": 12.4, "asymmetry": 0.17, "isotope": "17O", "quadrupole_coupling_size_MHz": 7.69, "highest_NQR_line_MHz": 2.29}, "O2": {"Vzz_1e21_V_per_m2": 12.1, "asymmetry": 0.2, "isotope": "17O", "quadrupole_coupling_size_MHz": 7.5, "highest_NQR_line_MHz": 2.23}, "O3": {"Vzz_1e21_V_per_m2": 11.9, "asymmetry": 0.17, "isotope": "17O", "quadrupole_coupling_size_MHz": 7.38, "highest_NQR_line_MHz": 2.2}, "N1": {"Vzz_1e21_V_per_m2": -7.33, "asymmetry": 0.46, "Vzz_axis": "along a", "isotope": "14N", "quadrupole_coupling_size_MHz": 3.62, "highest_NQR_line_MHz": 3.13}, "N2": {"Vzz_1e21_V_per_m2": -7.41, "asymmetry": 0.47, "Vzz_axis": "at 59° to its shortest bond (to C)", "isotope": "14N", "quadrupole_coupling_size_MHz": 3.66, "highest_NQR_line_MHz": 3.18}, "H1": {"Vzz_1e21_V_per_m2": 2.77, "asymmetry": 0.04, "isotope": "2H", "quadrupole_coupling_size_MHz": 0.192, "highest_NQR_line_MHz": 0.145}, "H2": {"Vzz_1e21_V_per_m2": 2.92, "asymmetry": 0.04, "isotope": "2H", "quadrupole_coupling_size_MHz": 0.202, "highest_NQR_line_MHz": 0.153}, "H3": {"Vzz_1e21_V_per_m2": 2.87, "asymmetry": 0.05, "isotope": "2H", "quadrupole_coupling_size_MHz": 0.199, "highest_NQR_line_MHz": 0.151}, "H4": {"Vzz_1e21_V_per_m2": 2.81, "asymmetry": 0.05, "isotope": "2H", "quadrupole_coupling_size_MHz": 0.194, "highest_NQR_line_MHz": 0.148}, "H5": {"Vzz_1e21_V_per_m2": 2.7, "asymmetry": 0.06, "isotope": "2H", "quadrupole_coupling_size_MHz": 0.187, "highest_NQR_line_MHz": 0.143}, "H6": {"Vzz_1e21_V_per_m2": 2.72, "asymmetry": 0.03, "isotope": "2H", "quadrupole_coupling_size_MHz": 0.188, "highest_NQR_line_MHz": 0.142}, "H7": {"Vzz_1e21_V_per_m2": 2.73, "asymmetry": 0.07, "isotope": "2H", "quadrupole_coupling_size_MHz": 0.188, "highest_NQR_line_MHz": 0.145}, "H8": {"Vzz_1e21_V_per_m2": 2.78, "asymmetry": 0.07, "isotope": "2H", "quadrupole_coupling_size_MHz": 0.192, "highest_NQR_line_MHz": 0.148}, "H9": {"Vzz_1e21_V_per_m2": 2.71, "asymmetry": 0.07, "isotope": "2H", "quadrupole_coupling_size_MHz": 0.187, "highest_NQR_line_MHz": 0.144}, "H10": {"Vzz_1e21_V_per_m2": 2.88, "asymmetry": 0.05, "isotope": "2H", "quadrupole_coupling_size_MHz": 0.199, "highest_NQR_line_MHz": 0.152}, "H11": {"Vzz_1e21_V_per_m2": 2.7, "asymmetry": 0.08, "isotope": "2H", "quadrupole_coupling_size_MHz": 0.187, "highest_NQR_line_MHz": 0.144}, "S": {"Vzz_1e21_V_per_m2": 0.69, "asymmetry": 0.85, "isotope": "33S", "quadrupole_coupling_size_MHz": 1.16, "highest_NQR_line_MHz": 0.645}}}, "ground_state": {"method": "r²SCAN+rVV10", "program": "dft", "energy_above_hull_meV_per_atom": 245, "magnetic_order": "none"}, "notes_on_the_results": {"notes": ["By Löwdin's projections, N1's p orbital along the axis of Vzz holds 1.56 electrons, and the two across it 1.17 each on average; N2's p orbital along the axis of Vzz holds 1.56 electrons, and the two across it 1.17 each on average. These counts move charge from anions to cations, so they compare only between sites with like neighbours, and to about 0.03 electron. In our tests such counts followed large changes of a gradient, but not always those of about 10%.", "Where the asymmetry is near 1, Vzz's sign and axis say little.", "The remaining notes are on the crystal's structure and ground state.", "Its volume ends 7% smaller than in the measured structure from which it began. The calculation leaves out thermal and zero-point expansion."]}, "run_times": {"this_property": ["r²SCAN+rVV10 single point with electric field gradients (58 atoms, 80 k-points): 28 s on 16 vCPUs (AMD EPYC).", "r²SCAN+rVV10 single point (58 atoms, 80 k-points): 36 s on 16 vCPUs (AMD EPYC).", "Together these used 17 vCPU-minutes."]}}